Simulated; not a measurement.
{"step": "MoN* → Mo* + N*", "face": "Mo(111)", "about": "Part of a network of reactions for the thermal atomic layer deposition of Mo on itself. The slab was cut from the crystal at rev-vdW-DF2's lattice (a = 3.149 Å), and is 9.7 Å thick, with its lowest 50% of atoms held. In rev-vdW-DF2 its surface energy is 8% above that of the lowest face that was tried, (110). In rev-vdW-DF2's tests of this slab with Cl, CO and an adatom, a finer k-mesh than the energies' moved an energy of adsorption by up to 0.03 eV (1.5%), a wider cell (where the site was the same) by 0.010 eV (0.6%), and more held layers by 0.06 eV (3.7%), where the percentages are of those energies' mean size.", "method": "Plane-wave PAW DFT in our DFT code. rev-vdW-DF2 made the structures and vibrations, from starts that learned potentials proposed, and r²SCAN+rVV10, optB88-vdW and RPBE are single points on those structures. optB88-vdW is close kin to rev-vdW-DF2, so their agreement shows little, and RPBE has no dispersion, so it binds large fragments too weakly. A star marks what is adsorbed. Each fragment is alone in its cell on a clean face, where a film that grows is crowded and rough. Energies are electronic, with no zero-point energy unless they say so. The slab is Mo84, with its lowest 42 atoms held, in a cell of 1.20 nm² by 25 Å, with a dipole correction. Its k-mesh is 2×2 shifted for structures and 3×3 shifted for energies, which are extrapolated from a Gaussian smearing of 0.2 eV. Each energy had a search for lower electronic states. rev-vdW-DF2's also tested for a magnet, and the other methods have spin only where it found one. Wavenumbers are with the slab held still, so by the reduced mass the stretch of a bond to one of its atoms is too low, by up to about half where that atom is much the lighter. Reactants and products are each at their lowest found, and apart, from runs that aren't among those timed here. Atoms count as bonded within 1.22 times the sum of their covalent radii plus 0.1 Å, and hollows of different stacking aren't told apart.", "search": "The learned potential PET-MAD began 18 scans and 40 guesses with the bonds half made, and refined the lowest, which it also tried at 24 other places. Another learned potential climbed from 32 copies of the lowest tops. DFT tried 2 of the lowest paths, and a lower one may exist. Moves between sites and conformers are taken to be faster than the step. One calculator jumped between all these structures, which is the likely cause of any warning on its trajectory's energy.", "known_errors": ["Against 15 barriers of small molecules on Ru, Rh, Ir and NiAl, derived from measurements (three are those of functionals that match molecular beams, one of them RPBE), the mean absolute error was 0.41 eV (46% of the mean size) in rev-vdW-DF2, 0.50 (55%) in r²SCAN+rVV10, 0.35 (39%) in optB88-vdW and 0.16 (18%) in RPBE. On average rev-vdW-DF2 put the 7 from the gas 0.56 eV (77%) too low, the 5 splittings on the surface 0.29 eV (31%) too low and the 3 recombinations 0.28 eV (22%) too high. In rev-vdW-DF2, 29 differences between them of over 0.2 eV (0.87 on average) were 58% off, and 86% had the right sign. So rev-vdW-DF2 missed our pass mark (0.2 eV and 25%, with differences under 50% off and 85% right in sign). RPBE met it. Trends between faces are barely tested. No measured case had a halogen, a precursor or a large ligand, or was on Mo or a silicide.", "In all 26 whole reactions that were checked against tabulated enthalpies (of metal halides, carbonyls and RuO₄), all four methods put the way from the gaseous precursor to the film too far uphill, by a mean 1.6 to 1.9 eV a molecule (47% to 57% of the mean size). Their spread doesn't show this error, and how it's shared among the steps is unknown.", "A random 162 steps were searched again on PET-MAD alone, about three times as hard and from another seed. In rev-vdW-DF2 its top was over 0.1 eV lower (about 14% of a typical barrier) in 24, and that much higher in 11. Only 10 of the lower ones were converged saddles that lead to the products, and those were at most 0.5 eV lower.", "As a test of the program alone, VASP made r²SCAN+rVV10 single points on the same structures for 1099 steps of smaller fragments without spin. Its barriers differed from our DFT code's by a mean 0.004 eV (0.6% of their mean size), and by at most 0.03."], "outcome": "The top is a saddle that was converged on DFT's forces, with a negative curvature along its mode. DFT relaxations from its two sides gave the structures before and after it. Those could stop at 0.05 eV/Å, so either may be a shelf and no true minimum.", "top_above_the_reactants_eV": {"rev-vdW-DF2": 0.79, "r²SCAN+rVV10": 0.87, "optB88-vdW": 0.78, "RPBE": 0.8, "range": "0.09 eV, 11% of their mean size (0.09 eV without RPBE)"}, "reaction_energy_eV": {"rev-vdW-DF2": -0.32, "r²SCAN+rVV10": -0.26, "optB88-vdW": -0.28, "RPBE": -0.19, "range": "0.13 eV, 50% of their mean size (0.06 eV without RPBE)", "signs": "agree"}, "rates": {"about": "By transition-state theory, at kT/h over the highest in free energy of the top and the two sides, with no tunnelling, diffusion or count of equivalent paths. Where two fragments meet, a constant is per site, and is to be multiplied by both coverages. The adsorbate's atoms vibrate harmonically on a rigid slab, with imaginary modes and those under 50 cm⁻¹ raised to that, which understates the entropy of what is loosely bound.", "°C": [200, 300, 400], "forward": {"rev-vdW-DF2_zero_point_change_to_the_top_eV": -0.02, "rev-vdW-DF2_prefactor_over_the_top_at_300_°C_per_s": "7.1e+12", "log10_rate_constant_per_s": {"rev-vdW-DF2": [4.6, 6.0, 7.1], "r²SCAN+rVV10": [3.8, 5.4, 6.5], "optB88-vdW": [4.7, 6.2, 7.2], "RPBE": [4.5, 6.0, 7.0], "range": [0.9, 0.8, 0.7], "range_without_RPBE": [0.9, 0.8, 0.7]}}, "backward": {"rev-vdW-DF2_zero_point_change_to_the_top_eV": -0.02, "rev-vdW-DF2_prefactor_over_the_top_at_300_°C_per_s": "6.4e+12", "log10_rate_constant_per_s": {"rev-vdW-DF2": [1.1, 3.2, 4.6], "r²SCAN+rVV10": [1.0, 3.1, 4.5], "optB88-vdW": [1.6, 3.6, 5.0], "RPBE": [2.4, 4.3, 5.5], "range": [1.4, 1.2, 1.0], "range_without_RPBE": [0.6, 0.5, 0.5]}}}, "in_rev-vdW-DF2": {"apart": {"MoN*": "Mo to 7 Mo; N to 2 Mo", "Mo*": "Mo to 7 Mo", "N*": "N to 4 Mo"}, "along_the_path": {"before": {"eV_against_the_top_on_the_structures_mesh": -0.8, "parting_Mo1–N2_Å": 1.91, "bonded": "Mo to 7 Mo; N to 2 Mo"}, "top": {"eV_against_the_top_on_the_structures_mesh": 0.0, "parting_Mo1–N2_Å": 2.86, "bonded": "Mo to 7 Mo; N to 2 Mo"}, "after": {"eV_against_the_top_on_the_structures_mesh": -0.92, "parting_Mo1–N2_Å": 3.71, "bonded": "Mo to 7 Mo; N to 4 Mo"}}, "at_the_top": {"bonds_to_the_slab_Å": {"Mo1–Mo(s)": [2.39, 2.6, 2.71, 2.8, 3.01, 3.01, 3.01], "N2–Mo(s)": [1.87, 1.96]}, "bader_charge_e": -1.16, "bader_charges_e": {"Mo1": -0.02, "N2": -1.13}, "work_function_eV": {"clean": 4.27, "with_it": 4.32}, "d_band_centre_of_the_bonded_atoms_when_clean_eV": -0.17, "largest_move_of_a_slab_atom_Å": 0.25, "wavenumbers_cm-1": "201i 110 121 208 472 566", "structure_Å": "Mo1 0.00 0.00 0.84; N2 -0.25 -2.85 0.84; Mo(s) -0.02 -0.04 -1.55; Mo(s) -2.56 0.49 -0.67; Mo(s) 0.94 -2.44 -0.66; Mo(s) 1.72 1.95 -0.69; Mo(s) -0.77 2.37 0.09; Mo(s) 2.56 -0.44 0.06; Mo(s) -1.81 -2.03 0.20"}}, "run_times": ["a search for a fragment's poses with the learned potential PET-MAD (86 atoms): 114 s on 16 vCPUs (AMD EPYC).", "a search for a step's saddles with the learned potential PET-MAD (86 atoms): 1,223 s on 16 vCPUs (AMD EPYC).", "rev-vdW-DF2 search for a saddle and its ends in our DFT code, with the learned potential PET-MAD choosing the steps (86 atoms): 2,459 s on 16 vCPUs (AMD EPYC).", "rev-vdW-DF2 relaxation of a slab in our DFT code (84 atoms): 71 s on 16 vCPUs (Intel Xeon).", "rev-vdW-DF2 single point on a slab in our DFT code, with a search for lower electronic states, 3 runs (84 to 86 atoms): 55 to 929 s each on 16 vCPUs (AMD EPYC, Intel Xeon).", "r²SCAN+rVV10 single point on a slab in our DFT code, with a search for lower electronic states, 2 runs (84 to 86 atoms): 183 to 247 s each on 16 vCPUs (AMD EPYC).", "optB88-vdW single point on a slab in our DFT code, with a search for lower electronic states, 2 runs (84 to 86 atoms): 81 to 207 s each on 16 vCPUs (Intel Xeon).", "RPBE single point on a slab in our DFT code, with a search for lower electronic states, 2 runs (84 to 86 atoms): 81 to 168 s each on 16 vCPUs (AMD EPYC, Intel Xeon).", "searches for saddles and their ends with a learned potential, and not DFT (86 atoms): 34 s on one shared H100.", "rev-vdW-DF2 force constants of an adsorbate by finite differences in our DFT code (86 atoms): 405 s on 16 vCPUs (Intel Xeon)."]}